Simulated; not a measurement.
{"formula": "La2Pt3AuSb4", "space_group": "P-4m2", "property": "Mössbauer parameters", "of": {"nucleus": "197Au"}, "method": {"name": "r²SCAN", "program": "dft", "known_error": "Those of linear gold(I) were 11 to 38% too small, and those of square-planar gold(III) up to 1.9 mm/s off, most of all where the measured one is near zero."}, "notes": ["Spin–orbit coupling is left out, which can move the gradients at and beside Pt, Au and Sb. In our tests it moved some heavy elements' by next to nothing, and Bi's in Bi₂Se₃ by over half.", "The line was fitted to shifts from −1.47 to +2.45 mm/s, so one outside that range may be further off."], "structure": {"cell": {"a": 4.779, "c": 10.272}, "sites": [["La", "2g", 0, 0.5, 0.2415], ["Pt", "1a", 0, 0, 0], ["Pt", "2g", 0, 0.5, 0.6171], ["Au", "1b", 0.5, 0.5, 0], ["Sb", "1c", 0.5, 0.5, 0.5], ["Sb", "1d", 0, 0, 0.5], ["Sb", "2g", 0, 0.5, 0.8705]], "relaxed_in": "r²SCAN", "starting_structure": "a calculated one from the Alexandria database"}, "values": {"sites": {"Au": {"isomer_shift_mm_per_s": null, "quadrupole_splitting_mm_per_s": -1.33, "Vzz_1e21_V_per_m2": -12.6, "asymmetry": 0, "Vzz_axis": "along c"}}}, "ground_state": {"method": "r²SCAN", "program": "dft", "energy_above_hull_meV_per_atom": 67, "magnetic_order": "none"}, "notes_on_the_results": {"notes": ["The parameters are for atoms at rest. Velocities are for the γ ray of 77.3 keV. The splitting has the sign of eQVzz, for the ground level's tabulated quadrupole moment Q of +547 mb (Stone, IAEA, INDC(NDS)-0833, 2021).", "At Au the isomer shift comes out as +2.53 mm/s.", "By Löwdin's projections in the DFT code, Au's d orbitals hold 9.64 electrons, and dxy + dx²−y² − (dxz + dyz)/2 − dz² is +0.01, with z along the axis of Vzz. These counts move charge from anions to cations, so they compare only between sites with like neighbours, and to about 0.03 electron. A positive imbalance makes Vzz more positive, but uneven p orbitals, which aren't counted, often outweigh it.", "The isomer shift is against a source in Pt, from the density at the nucleus by a straight line that is fitted to the measured shifts of 12 sites. It misses those by nearly a fifth of their range, so the shift isn't given as a value."]}, "run_times": {"this_property": ["r²SCAN single point with electric field gradients (10 atoms, 1,690 k-points): 3.1 min on 4 vCPUs (Intel Xeon).", "r²SCAN single point with electric field gradients on a coarser k-mesh as a check (10 atoms, 784 k-points): 91 s on 4 vCPUs (Intel Xeon).", "r²SCAN single point (10 atoms, 384 k-points): 71 s on 4 vCPUs (Intel Xeon).", "Together these used 23 vCPU-minutes."]}}